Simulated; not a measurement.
{"formula": "PdC10N2H10Cl2", "space_group": "P-1", "property": "band gap under pressure", "method": {"name": "r²SCAN+rVV10, from cells of slightly less and more volume with the shape and atoms relaxed, at 0 K", "program": "dft", "known_error": "In our tests of r²SCAN on nine mostly stiff crystals without moments, the gap's dE/d ln V was on average 1.0 eV from the measured one and its dE/dP 7 meV per GPa, though a soft crystal's error per GPa can be many times that."}, "notes": ["Its molecules, chains or layers are only weakly bound to one another, so the modulus, and any slope per GPa, is rough.", "The remaining notes are on the crystal's structure and ground state.", "In a crystal of molecules, the gap in r²SCAN+rVV10 was typically 35 to 45% narrower than by G₀W₀ in our tests."], "caution": "Some of these results are doubtful; see the notes after them.", "values": {"gap_slope_with_pressure_meV_per_GPa": -0.4, "gap_slope_with_log_volume_eV": 0.01, "least_direct_gap_slope_with_log_volume_eV": -0.1, "hydrostatic_bulk_modulus_GPa": 12.7}, "structure": {"cell": {"a": 5.39, "b": 6.747, "c": 7.57, "alpha": 81.91, "beta": 85.27, "gamma": 91.52}, "sites": [["N", "2i", 0.2462, 0.8575, 0.8508], ["H", "2i", 0.0555, 0.9221, 0.6263], ["H", "2i", 0.2241, 0.3872, 0.1124], ["H", "2i", 0.2696, 0.3945, 0.4383], ["H", "2i", 0.3564, 0.7613, 0.4298], ["H", "2i", 0.457, 0.7784, 0.0643], ["Pd", "1a", 0, 0, 0], ["C", "2i", 0.2179, 0.8512, 0.677], ["C", "2i", 0.3795, 0.3197, 0.1768], ["C", "2i", 0.3875, 0.7616, 0.5694], ["C", "2i", 0.4069, 0.3251, 0.3566], ["C", "2i", 0.4435, 0.7726, 0.9233], ["Cl", "2i", 0.0512, 0.2823, 0.7852]], "relaxed_in": "r²SCAN+rVV10", "starting_structure": "a measured one from the Crystallography Open Database"}, "ground_state": {"method": "r²SCAN+rVV10", "program": "dft", "energy_above_hull_meV_per_atom": 235, "band_gap_eV": 2.72, "magnetic_order": "none"}, "notes_on_the_results": {"notes": ["With 2% less and more volume (steps of 0.02 in ln V), and the shape and atoms relaxed, the pressure changes by +0.27 and −0.23 GPa, which is a bulk modulus of 12.7 GPa. Each 1% of volume changes a by 0.21%, b by 0.56% and c by 0.25%, and the angles too.", "The r²SCAN+rVV10 gap changes by 0 meV when squeezed and by 0 meV when stretched, so dE/d ln V is 0.01 eV and dE/dP is −0.4 meV per GPa.", "The least direct gap changes by 0 meV when squeezed and by −4 meV when stretched, so its dE/d ln V is −0.10 eV and its dE/dP is 8.1 meV per GPa. The two sides differ, so that slope is rough.", "A slope of under 1 eV in the volume is within the method's error, so even its sign is unsure."]}, "run_times": {"this_property": ["r²SCAN+rVV10 relaxation in a fixed cell, 11 runs (25 atoms, 150 k-points): from 22 s (1 step) to 73 s (6 steps) on 16 vCPUs (Intel Xeon), summing to 7.0 min.", "r²SCAN+rVV10 single point with band energies, 3 runs (25 atoms, 36 k-points, bands at 85 k-points): 11 to 14 s each on 16 vCPUs (Intel Xeon), summing to 36 s.", "Together these used 2.0 vCPU-hours."]}}